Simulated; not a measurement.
{"formula": "Mn5SiB2", "space_group": "I4/mcm", "property": "a calculation that gave no result", "of": {"calculation": "magnetocrystalline anisotropy", "settings": {"functional": "r2SCAN", "self-consistent": false}}, "method": {"name": "magnetocrystalline anisotropy, for the crystal as relaxed in r²SCAN", "program": "dft"}, "notes": ["The remaining notes are on the crystal's structure and ground state.", "r²SCAN can give a metal moments that are too large, or that the real one lacks, and can choose the wrong order."], "structure": {"cell": {"a": 5.584, "c": 10.397}, "sites": [["Mn", "4c", 0, 0, 0], ["Mn", "16l", 0.1698, 0.6698, 0.1364], ["Si", "4a", 0, 0, 0.25], ["B", "8h", 0.3816, 0.8816, 0]], "relaxed_in": "r²SCAN", "starting_structure": "a calculated one from the Materials Project"}, "ground_state": {"method": "r²SCAN", "program": "dft", "energy_above_hull_meV_per_atom": 12, "magnetic_order": "ferromagnetic"}, "notes_on_the_results": {"notes": ["The anisotropy is not settled, since the spins' response to spin–orbit coupling comes out unstable. An unstable response may be the method's fault, or the calculated collinear order may be no minimum."]}, "run_times": {"this_calculation": ["r²SCAN single point with force-theorem magnetic anisotropy, stopped by an error, 3 runs (16 atoms, 245 k-points, spin-polarised): 19 to 73 s each on 16 vCPUs, summing to 2.7 min."]}}